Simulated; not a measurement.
{"formula": "Mg3NbPt12", "space_group": "P4/mmm", "property": "electric field gradients and quadrupole couplings", "method": {"name": "r²SCAN", "program": "dft", "known_error": "These runs use's own PAW data, which differ from the ground state's."}, "notes": ["The gradients are for atoms at rest. Vzz is the tensor's principal value of largest size. A coupling is the size of eQVzz/h, for the isotope's tabulated quadrupole moment Q (Stone, IAEA, INDC(NDS)-0833, 2021). A site's number counts its element's sites in the structure's order.", "Spin–orbit coupling is left out, which can move the gradients at and beside Pt. In our tests it moved some heavy elements' by next to nothing, and Bi's in Bi₂Se₃ by over half."], "caution": "Some of these results are doubtful; see the notes after them.", "structure": {"cell": {"a": 3.942, "c": 15.728}, "sites": [["Mg", "1a", 0, 0, 0], ["Mg", "2g", 0, 0, 0.2467], ["Nb", "1b", 0, 0, 0.5], ["Pt", "1c", 0.5, 0.5, 0], ["Pt", "1d", 0.5, 0.5, 0.5], ["Pt", "2h", 0.5, 0.5, 0.2498], ["Pt", "4i", 0, 0.5, 0.1244], ["Pt", "4i", 0, 0.5, 0.3764]], "relaxed_in": "r²SCAN", "starting_structure": "a calculated one from the Alexandria database"}, "values": {"sites": {"Mg1": {"Vzz_1e21_V_per_m2": -0.01}, "Mg2": {"Vzz_1e21_V_per_m2": 0.13, "asymmetry": 0.0, "isotope": "25Mg", "quadrupole_coupling_size_MHz": 0.606, "highest_NQR_line_MHz": 0.182}, "Nb": {"Vzz_1e21_V_per_m2": -0.75, "asymmetry": 0.0, "isotope": "93Nb", "quadrupole_coupling_size_MHz": 5.81, "highest_NQR_line_MHz": 0.969}, "Pt1": {"Vzz_1e21_V_per_m2": -7.3, "asymmetry": 0.0, "Vzz_axis": "along c"}, "Pt2": {"Vzz_1e21_V_per_m2": -8.17, "asymmetry": 0.0, "Vzz_axis": "along c"}, "Pt3": {"Vzz_1e21_V_per_m2": -4.76, "asymmetry": 0.0, "Vzz_axis": "along c"}, "Pt4": {"Vzz_1e21_V_per_m2": -6.66, "asymmetry": 0.46, "Vzz_axis": "at right angles to c"}, "Pt5": {"Vzz_1e21_V_per_m2": -6.25, "asymmetry": 0.09, "Vzz_axis": "at right angles to c"}}}, "ground_state": {"method": "r²SCAN", "program": "dft", "energy_above_hull_meV_per_atom": 2, "magnetic_order": "none"}, "notes_on_the_results": {"notes": ["At Pt3, a coarser mesh of k-points changes the gradient by 6%.", "By Löwdin's projections in the DFT code, Pt1's d orbitals hold 9.07 electrons, and dxy + dx²−y² − (dxz + dyz)/2 − dz² is +0.16, with z along the axis of Vzz; Pt2's d orbitals hold 8.92 electrons, and dxy + dx²−y² − (dxz + dyz)/2 − dz² is −0.05, with z along the axis of Vzz; Pt4's d orbitals hold 9.09 electrons, and dxy + dx²−y² − (dxz + dyz)/2 − dz² is +0.15, with z along the axis of Vzz. These counts move charge from anions to cations, so they compare only between sites with like neighbours, and to about 0.03 electron. A positive imbalance makes Vzz more positive, but uneven p orbitals, which aren't counted, often outweigh it.", "The gradient at Pt1, Pt2, Pt3, Pt4 and Pt5 is what is left of large parts that cancel.", "At Mg1, Mg2 and Nb, a coarser mesh of k-points may change the gradient by up to a quarter, or by 0.04 × 10²¹ V/m² where it is small.", "We haven't compared a gradient at Pt1, Pt2, Pt3, Pt4 and Pt5 with measurement, so the known error doesn't cover it.", "At Mg1 the asymmetry comes out as 0.00, and 25Mg's coupling and highest NQR line as 0.069 and 0.021 MHz. Only Vzz is given as a value, and it shows only that the gradient is near zero, since in a metal so small a one may be mostly the k-mesh's noise."]}, "run_times": {"this_property": ["r²SCAN single point with electric field gradients (16 atoms, 768 k-points): 70 s on 4 vCPUs (Intel Xeon).", "r²SCAN single point with electric field gradients on a coarser k-mesh as a check (16 atoms, 392 k-points): 72 s on 4 vCPUs (Intel Xeon).", "r²SCAN single point (16 atoms, 864 k-points): 23 s on 16 vCPUs (AMD EPYC).", "Together these used 16 vCPU-minutes."]}}